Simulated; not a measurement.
{"formula": "Sn3(PO4)F3", "space_group": "R3", "property": "spin–orbit splittings at the band edges", "method": {"name": "r²SCAN with spin–orbit coupling", "program": "dft", "known_error": "In our tests on 11 semiconductors with no atom heavier than tellurium, r²SCAN's split-off energies were typically 5% under the measured ones (in Carrier and Wei, arXiv:cond-mat/0403409), while its gaps are usually too narrow, and its spin splittings have had only one test against measurement (Sakano et al., arXiv:1205.3005)."}, "notes": ["The bands, and so the gap, were made self-consistent with spin–orbit coupling, with no atom moved.", "Coordinates of k are in the reciprocal axes of the conventional cell.", "The remaining notes are on the crystal's structure and ground state.", "The gap in r²SCAN is typically 20 to 30% too narrow, by our tests."], "structure": {"cell": {"a": 11.954, "c": 4.64}, "sites": [["Sn", "9b", 0.0961, 0.5487, 0], ["P", "3a", 0, 0, 0.8363], ["O", "3a", 0, 0, 0.5009], ["O", "9b", 0.0851, 0.9445, 0.9358], ["F", "9b", 0.1317, 0.3967, 0.0547]], "relaxed_in": "r²SCAN", "starting_structure": "a measured one from the Crystallography Open Database"}, "values": {"r²SCAN_gap_without_the_coupling_eV": 4.28, "r²SCAN_gap_with_the_coupling_eV": 4.24, "valence_top_at": "near k = (0, 0, 0.12)", "conduction_bottom_at": "near k = (0.32, 0.62, 0.44)", "valence_spin_splitting_meV": 2, "conduction_spin_splitting_meV": 52}, "measured": ["Measured: optical gap 4.31 eV (at room temperature, by diffuse reflectance, on a powder)."], "ground_state": {"method": "r²SCAN", "program": "dft", "energy_above_hull_meV_per_atom": 0, "magnetic_order": "none"}, "notes_on_the_results": {"notes": ["Without the coupling, neither edge is a threefold level that lies clear of the other bands, so no split-off energy is given.", "Spins at the valence edge: the band's two branches lie 2.2 meV apart. The edge lies 0.169 Å⁻¹ from Γ, where time reversal makes them meet, and 38 meV higher than the band there. That is more than the splitting, so the edge has been moved by something else, and no Rashba coefficient describes it.", "Spins at the conduction edge: the band's two branches lie 52 meV apart. The edge is a valley away from the k-points at which time reversal makes them meet, so it has no Rashba coefficient. Of such points the band comes nearest to the edge at the zone-boundary point k = (0.5, 0.5, 0), 11 meV higher, near which its branches part by 2αk, with α of 0.28 eV Å along [3 −2 −1], 0.07 roughly along [0 0 1], and next to nothing at right angles to both."]}, "run_times": {"this_property": ["r²SCAN+SOC single point with band energies (11 atoms, 54 k-points, with a search for the band edges): 3.9 min on 16 vCPUs (AMD EPYC)."]}}